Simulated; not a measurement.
{"formula": "Cm(IO3)3", "space_group": "P2_1/c", "property": "altermagnetism and spin splitting", "method": {"name": "r²SCAN", "program": "dft", "known_error": "Its classing of a given order agreed with a second analysis for all 137 antiferromagnets in our tests, so it is as sure as the calculated order and structure."}, "notes": ["These values belong to the calculated collinear order, which may well not be the real one, and another order would have others.", "The values leave out spin–orbit coupling.", "The remaining notes are on the crystal's structure and ground state.", "A real form can lie above another if it is made at high pressure or temperature. DFT can also misrank two forms, as r²SCAN puts rutile above anatase, and hcp Co above bcc.", "Nearly all the compounds of Cm from which the hull is built are copies of like elements' compounds, so a missing competing phase is likelier than usual.", "The gap in r²SCAN is typically 20 to 30% too narrow, by our tests.", "With spin–orbit coupling a gap in r²SCAN is usually too narrow, so it needn't be nearer the real one than the gap without.", "r²SCAN can choose the wrong magnetic order, or give one to a crystal that really has none."], "caution": "Some of these results are doubtful; see the notes after them.", "values": {"is_altermagnet": false, "largest_spin_moment_within_a_sphere_μB": 6.41, "best_other_order_less_best_altermagnet_meV_per_magnetic_atom": -0.1}, "structure": {"cell": {"a": 7.25, "b": 8.605, "c": 13.542, "beta": 99.9}, "sites": [["Cm", "4e", 0.1753, 0.2442, 0.1444], ["I", "4e", 0.1708, 0.708, 0.1125], ["I", "4e", 0.2685, 0.0196, 0.891], ["I", "4e", 0.3284, 0.5426, 0.8592], ["O", "4e", 0.0229, 0.523, 0.3865], ["O", "4e", 0.0286, 0.1698, 0.4844], ["O", "4e", 0.1469, 0.6885, 0.8257], ["O", "4e", 0.1633, 0.5301, 0.1838], ["O", "4e", 0.238, 0.2063, 0.8269], ["O", "4e", 0.3204, 0.0752, 0.0213], ["O", "4e", 0.3396, 0.0289, 0.2343], ["O", "4e", 0.3604, 0.6649, 0.046], ["O", "4e", 0.4763, 0.1727, 0.6327]], "relaxed_in": "r²SCAN", "starting_structure": "a measured one from the Crystallography Open Database"}, "ground_state": {"method": "r²SCAN", "program": "dft", "energy_above_hull_meV_per_atom": 7, "magnetic_order": "antiferromagnetic", "kind_of_order_is_decided_in_this_method": false}, "notes_on_the_results": {"notes": ["In the calculated order, spins are opposed in all of the Cm–Cm pairs at 5.97 Å and in all at 6.00 Å. The real crystal's pattern can be another.", "It isn't an altermagnet, since an inversion takes one spin's atoms to the other's, which makes the two spins' bands the same at every k-point. Of the orders that were searched, the best altermagnet lies within 0.5 meV per Cm of it, which is too close to rank. That compares the best order of each sort on the structure and k-points of the search's rougher runs, and so leaves out what each gains by relaxing.", "The remaining notes are on the crystal's structure and ground state.", "The crystal lies 7 meV per atom above another structure of this formula, in space group P2_1/c too but with its atoms arranged differently.", "The magnetic order is undecided, since the lowest states are too close to rank with confidence.", "The gap depends on the order: in r²SCAN and on the same k-points, another state, with a net moment of 3.5 μB per formula unit, has a gap that is 0.08 eV narrower.", "The ground state's band edges weren't searched for again with spin–orbit coupling, so its gap with that may be too wide."]}}